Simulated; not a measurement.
{"material": "amorphous B₇₇C₁₂Si₆N₅ at 1.938 g/cm³", "nominal_atomic_percent": {"B": 77.0, "C": 12.0, "N": 5.0, "Si": 6.0}, "how_its_cells_were_made": "Learned potentials (NEPs) cooled 6 melts of about 100 atoms (starting temperature 2600 to 2900 K) at 5.8 to 6.4 K/ps, at the stated density. Of several coolings of each, the amorphous one of lowest energy was annealed by the learned potential PET-MAD. The amorphous ones were 6 from NEP89. VASP, in r²SCAN+rVV10 without spin, then relaxed each glass's atoms at 0 K. Springs hindered gas molecules from forming while it was hot. The density is an input. So fast a quench leaves far more dangling bonds than a real film has, and the composition may really crystallise or unmix.", "cell": "Number 2 of 6. One cell's values scatter about the glass's.", "atoms_in_the_cell": {"B": 77, "C": 12, "N": 5, "Si": 6}, "structure": {"method": "A learned potential's quench, last relaxed in r²SCAN+rVV10 by our DFT code.", "cubic_cell_side_angstrom": 10.135, "positions_angstrom": {"B": [[7.29, 8.62, 4.31], [1.76, 1.26, 7.38], [4.01, 4.77, 6.23], [9.76, 5.59, 1.02], [9.56, 7.62, 2.71], [9.07, 6.22, 3.78], [3.44, 9.7, 1.73], [6.28, 1.88, 9.69], [6.12, 3.23, 3.63], [2.1, 6.98, 1.82], [1.78, 2.74, 4.06], [8.19, 8.17, 1.63], [5.21, 5.04, 7.51], [5.68, 0.43, 5.36], [3.32, 2.4, 4.73], [4.59, 1.97, 7.29], [1.36, 4.53, 4.28], [1.25, 9.53, 5.12], [9.8, 4.63, 3.79], [6.25, 8.73, 7.9], [0.32, 3.39, 5.0], [0.98, 4.27, 2.54], [1.13, 8.1, 2.83], [3.84, 8.07, 1.11], [4.69, 2.08, 3.59], [3.85, 8.06, 4.16], [8.91, 8.48, 10.09], [7.54, 9.95, 1.45], [6.9, 5.62, 3.64], [7.52, 2.74, 4.55], [7.13, 1.4, 5.57], [7.87, 7.45, 3.13], [7.59, 9.26, 9.09], [6.8, 4.45, 6.84], [6.62, 6.11, 6.92], [6.44, 3.95, 5.18], [1.05, 10.1, 9.63], [2.19, 2.94, 2.2], [9.63, 1.86, 2.64], [3.51, 9.68, 3.61], [7.73, 6.75, 4.63], [3.97, 2.07, 1.97], [7.43, 0.24, 3.14], [3.33, 1.14, 9.59], [8.51, 6.72, 0.53], [1.33, 1.42, 2.85], [3.88, 7.04, 2.55], [3.58, 3.69, 1.41], [3.98, 0.78, 4.72], [3.63, 3.17, 6.34], [4.66, 3.6, 4.8], [1.94, 9.85, 2.74], [7.12, 2.9, 6.41], [5.05, 6.42, 6.02], [6.82, 0.31, 10.13], [4.71, 8.64, 2.6], [1.81, 8.74, 1.32], [5.36, 3.46, 6.54], [6.56, 8.89, 2.59], [7.57, 0.79, 8.62], [9.35, 9.5, 1.56], [2.13, 4.44, 1.28], [4.92, 9.21, 6.6], [5.38, 9.11, 9.39], [6.5, 1.44, 3.94], [0.28, 1.78, 4.24], [0.13, 0.45, 5.4], [7.99, 1.48, 7.1], [3.82, 5.13, 4.57], [7.73, 9.7, 7.47], [6.53, 5.73, 5.28], [2.18, 8.67, 4.18], [5.04, 0.6, 9.98], [3.09, 1.51, 6.3], [9.06, 3.04, 3.93], [2.41, 7.03, 3.63], [5.88, 8.81, 5.13]], "C": [[1.21, 5.61, 1.38], [4.49, 0.62, 6.37], [0.25, 9.2, 0.34], [2.0, 0.74, 8.83], [8.74, 0.57, 2.32], [6.36, 4.55, 2.64], [3.88, 0.87, 0.94], [4.67, 7.91, 5.63], [6.43, 7.2, 7.87], [9.63, 3.53, 2.35], [4.6, 1.94, 8.88], [2.41, 5.61, 4.33]], "N": [[7.21, 5.99, 0.26], [9.02, 4.31, 1.31], [4.9, 5.09, 8.96], [4.82, 7.91, 10.08], [6.44, 3.18, 0.14]], "Si": [[8.46, 9.79, 5.64], [5.78, 6.54, 9.5], [7.29, 4.41, 1.02], [10.1, 2.06, 6.64], [4.55, 5.16, 2.59], [4.76, 3.6, 9.85]]}}, "density": {"method": "It's an input.", "g_per_cm3": 1.94}, "pressure": {"method": "The static pressure at that density, in r²SCAN+rVV10 by our DFT code.", "known_error": "It was within 1.5 GPa of VASP's in 19 films. It depends on the quench, and isn't a prediction of a deposited film's stress.", "gpa": -7.9}, "thermal_conductivity": {"method": "Calculated by the harmonic theory of Allen and Feldman, in r²SCAN+rVV10 without spin, by our plane-wave PAW DFT code. That relaxed the cell's atoms again at its volume, to 0.003 eV/Å, and found its force constants by perturbation theory, at 500 eV and the k-point (¼, ¼, ¼). They were interpolated to 4×4×4 wavevectors. The long-ranged forces of the Born charges are left out in this cell, where the filled and empty levels at that k-point, which may be a defect's, lie within 0.5 eV, and the levels there are smeared by 0.05 eV. A mode's diffusivity sums its couplings to the others by the heat flux, and we gave that sum's delta function a Gaussian's standard deviation of 2 meV, which is four spacings of the lower half of the modes. The modes have Bose–Einstein statistics, and the structure is frozen at every temperature. Anharmonicity, the long free paths of sound waves, any electrons' heat and a film's interfaces are left out.", "known_error": "It failed its check, and can read far too low. For 17 films of silicon nitride, silicon and carbon at room temperature, it gave a median 0.7 of the measured value, and 0.4 to 1.0 for eight in ten. It told them apart no better than one constant does. Hydrogenated silicon came out at a third of the measured value, and a bulk diamond-like carbon at under a tenth. Three carbon films read 0.8 to 1.5 at room temperature, and 0.4 to 0.9 at 100 K.", "cautions": ["Some of these results are doubtful; see the notes after them."], "at_300_k_w_per_m_k": 1.15, "along_x_y_and_z_at_300_k_w_per_m_k": [1.04, 1.41, 1.01], "by_temperature_w_per_m_k": {"100 K": 0.377, "150 K": 0.639, "200 K": 0.858, "250 K": 1.03, "300 K": 1.15, "400 K": 1.32, "500 K": 1.41, "600 K": 1.47}, "notes_on_the_results": {"cautions": ["In this cell, halving or doubling the Gaussian changes the value at 100 K by 19%."]}}, "notes_on_the_results": {"remarks": ["The cells that count have small voids, as 3% of their volume lies over 2.5 Å from any atom."]}, "run_times": ["r²SCAN+rVV10 relaxation, perturbation theory and Allen–Feldman sums in our DFT code (100 atoms): 402 s on 16 vCPUs (AMD EPYC)."]}